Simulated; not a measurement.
{"formula": "Sc3SiC", "space_group": "Cmcm", "property": "orbital make-up of the electronic states", "method": {"name": "r²SCAN, with Löwdin's projections of the states", "program": "our DFT code", "known_error": "In our tests on 61 crystals, our DFT code and VASP agreed within 0.05 eV on a centre and 1 point on a share nine times in ten, but another choice of orbitals often changes a share by 10 to 60% of itself, and typically moves a centre by 0.1 eV, or by 0.3 for an early metal's d and 0.7 for a metal's p."}, "notes": ["Our DFT code projects the states on free atoms' orbitals, made orthogonal by Löwdin's method, and our own script averages over energy, so counts and shares are approximate.", "A shell's centre is the mean energy of the middle 80% of its filled states, over all its element's atoms, and its marks are the means around their 10% and 90% points. Its count includes its share of the bonds, so a formally empty shell has one too.", "Energies are from the Fermi level, and states are counted down to −17 eV. A shell may have gaps between its marks, so its centre is a mean and needn't be a level. Weight in a distant band can pull a mark far out, and the centre too.", "Densities of states are of both spins, and are converged to about 5%, except beside narrow peaks and in dips. Those at the Fermi level are averaged over about 0.1 eV, so beside a steep edge they take in its tail.", "The rest of the states lies in shells that aren't named, such as most elements' outer s, or in no orbital, as between the atoms. Most metals' empty p shells aren't projected on, so their neighbours' counts and shares take in part of that weight.", "The d shell of Sc is wide enough to take in part of the neighbours' states, so its weight in the filled states and at the Fermi level can be too high.", "The remaining notes are on the crystal's structure and ground state.", "r²SCAN can give a metal moments that are too large, or that the real one lacks, and can choose the wrong order."], "caution": "The crystal's structure or ground state is in some doubt; see the notes after the results.", "values": {"filled_shells": {"Sc 3d": {"electrons_per_atom": 1.8, "centre_eV": -2.08, "lower_mark_eV": null, "upper_mark_eV": -0.4}, "Si 3p": {"electrons_per_atom": 3.4, "centre_eV": -2.39, "lower_mark_eV": -4.0, "upper_mark_eV": -1.2}, "C 2p": {"electrons_per_atom": 3.5, "centre_eV": -2.41, "lower_mark_eV": -3.8, "upper_mark_eV": -1.5}}, "states_at_the_fermi_level_per_eV_per_atom": 0.44, "mean_states_per_eV_per_atom_in_ranges_from_the_fermi_level": {"−1.5 to 0 eV": 0.39, "−0.3 to 0 eV": 0.37, "0 to 0.3 eV": 0.64, "0 to 1.5 eV": 0.63}, "shares_at_the_fermi_level_percent": {"Sc 3d": 82, "Si 3p": 6, "C 2p": 2, "the rest": 10}, "states_at_the_fermi_level_per_eV_per_atom_of_its_element": {"Sc 3d": 0.59, "Si 3p": 0.14, "C 2p": 0.05}}, "structure": {"cell": {"a": 3.385, "b": 11.569, "c": 8.847}, "sites": [["Sc", "4c", 0, 0.0508, 0.25], ["Sc", "8f", 0, 0.3725, 0.0464], ["Si", "4c", 0, 0.7469, 0.25], ["C", "4a", 0, 0, 0]], "relaxed_in": "r²SCAN", "starting_structure": "a calculated one from the Alexandria database"}, "ground_state": {"method": "r²SCAN", "program": "our DFT code", "energy_above_hull_meV_per_atom": 51, "magnetic_order": "ferromagnetic", "kind_of_order_is_decided_in_this_method": false}, "notes_on_the_results": {"notes": ["Part of Sc 3d lies far down, among the s bands, which pull its lower mark down to −6.3 eV, so that isn't given as a value.", "Within 1.5 eV of the Fermi level the density of states, per eV and atom and averaged over about 0.1 eV, is highest (0.88) at the lower end of that range. Within 1.5 eV of the Fermi level it is lowest (0.22) at −0.45 eV.", "The remaining notes are on the crystal's structure and ground state.", "The crystal lies 51 meV per atom above another structure of this formula, one built by analogy with a form of Sc₃SnC, in space group Pm-3m.", "The magnetic order is undecided, since a rougher run with opposed spins, which are slight within the atomic spheres, ended near or below parallel spins and wasn't followed up."]}, "run_times": {"this_property": ["Our DFT code, r²SCAN single point with density of states (10 atoms, 484 k-points, 3,200-point k-mesh for the density of states, spin-polarised): 97 s on 16 vCPUs (Intel Xeon)."]}}